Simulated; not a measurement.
{"formula": "Sc8InGa2", "space_group": "Immm", "property": "electric field gradients and quadrupole couplings", "method": {"name": "r²SCAN", "program": "dft", "known_error": "In our tests on 74 crystals, none a known magnet or with a U, 83 quadrupole couplings lay typically 10% from the measured ones, but small ones can be far off, and in four salts with nearly degenerate d orbitals Fe's Mössbauer splittings were mostly 1.6 to 3 times too large."}, "notes": ["The gradients are for atoms at rest. Vzz is the tensor's principal value of largest size. A coupling is the size of eQVzz/h, for the isotope's tabulated quadrupole moment Q (Stone, IAEA, INDC(NDS)-0833, 2021). A site's number counts its element's sites in the structure's order.", "Spin–orbit coupling is left out, which can move the gradients at and beside In. In our tests it moved some heavy elements' by next to nothing, and Bi's in Bi₂Se₃ by over half.", "The gradients are those of the magnetic state, whose order, uneven filling of the orbitals or slight distortion can give a site a gradient or an asymmetry that the structure's symmetry forbids. Where it makes a site's atoms differ, the largest is given. An NQR line leaves out the hyperfine field of that order, which would split it.", "The remaining notes are on the crystal's structure and ground state.", "r²SCAN can give a metal moments that are too large, or that the real one lacks, and can choose the wrong order."], "caution": "Some of these results are doubtful; see the notes after them.", "structure": {"cell": {"a": 4.603, "b": 7.57, "c": 13.991}, "sites": [["Sc", "4g", 0, 0.3012, 0], ["Sc", "4i", 0, 0, 0.1506], ["Sc", "8l", 0, 0.2141, 0.342], ["In", "2b", 0, 0.5, 0.5], ["Ga", "4j", 0.5, 0, 0.3062]], "relaxed_in": "r²SCAN", "starting_structure": "a calculated one from the Alexandria database"}, "values": {"sites": {"Sc1": {"Vzz_1e21_V_per_m2": -2.52, "asymmetry": 0.13, "isotope": "45Sc", "quadrupole_coupling_size_MHz": 13.4, "highest_NQR_line_MHz": 2.86}, "Sc2": {"Vzz_1e21_V_per_m2": 0.65, "asymmetry": 0.63, "isotope": "45Sc", "quadrupole_coupling_size_MHz": 3.46, "highest_NQR_line_MHz": 0.711}, "Sc3": {"Vzz_1e21_V_per_m2": 2.34, "asymmetry": 0.05, "isotope": "45Sc", "quadrupole_coupling_size_MHz": 12.5, "highest_NQR_line_MHz": 2.67}, "In": {"Vzz_1e21_V_per_m2": -3.12, "asymmetry": 0.45, "isotope": "115In", "quadrupole_coupling_size_MHz": 58.2, "highest_NQR_line_MHz": 9.55}, "Ga": {"Vzz_1e21_V_per_m2": -4.83, "asymmetry": 0.93, "Vzz_axis": "along a", "isotope": "69Ga", "quadrupole_coupling_size_MHz": 20.0, "highest_NQR_line_MHz": 11.3}}}, "ground_state": {"method": "r²SCAN", "program": "dft", "energy_above_hull_meV_per_atom": 82, "magnetic_order": "antiferromagnetic"}, "notes_on_the_results": {"notes": ["By Löwdin's projections, Ga's p orbital along the axis of Vzz holds 1.06 electrons, and the two across it 1.00 each on average. These counts move charge from anions to cations, so they compare only between sites with like neighbours, and to about 0.03 electron. In our tests an imbalance of under 0.2 electron followed the gradient poorly.", "At Sc1, Sc2, Sc3 and In, a coarser mesh of k-points may change the gradient by up to a quarter, or by 0.04 × 10²¹ V/m² where it is small.", "Where the asymmetry is near 1, Vzz's sign and axis say little."]}, "run_times": {"this_property": ["r²SCAN single point with electric field gradients, 2 runs (22 atoms, spin-polarised): 78 s (210 k-points) and 99 s (392 k-points) on 16 vCPUs (AMD EPYC).", "r²SCAN single point (22 atoms, 216 k-points, spin-polarised): 87 s on 16 vCPUs (AMD EPYC).", "Together these used 70 vCPU-minutes."]}}